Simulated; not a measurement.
{"formula": "Ba3CaPt2O9", "space_group": "P-3m1", "property": "orbital make-up of the electronic states", "method": {"name": "r²SCAN, with Löwdin's projections of the states", "program": "our DFT code", "known_error": "In our tests on 61 crystals, our DFT code and VASP agreed within 0.05 eV on a centre and 1 point on a share nine times in ten, but another choice of orbitals often changes a share by 10 to 60% of itself, and typically moves a centre by 0.1 eV, or by 0.3 for an early metal's d and 0.7 for a metal's p."}, "notes": ["Our DFT code projects the states on free atoms' orbitals, made orthogonal by Löwdin's method, and our own script averages over energy, so counts and shares are approximate.", "A shell's centre is the mean energy of the middle 80% of its filled states, over all its element's atoms, and its marks are the means around their 10% and 90% points. Its count includes its share of the bonds, so a formally empty shell has one too.", "What a shell has below the lowest energy that is counted, as in the 2s bands of N, O and F, is left out, so its count can be short.", "Energies are from the Fermi level, and states are counted down to −12 eV, or −17 for Ba 5p. A shell may have gaps between its marks, so its centre is a mean and needn't be a level. Weight in a distant band can pull a mark far out, and the centre too.", "Densities of states are of both spins, and are converged to about 5%, except beside narrow peaks and in dips. Those at the Fermi level are averaged over about 0.1 eV, so beside a steep edge they take in its tail.", "The rest of the states lies in shells that aren't named, such as most elements' outer s, or in no orbital, as between the atoms. Most metals' empty p shells aren't projected on, so their neighbours' counts and shares take in part of that weight.", "The empty d shells of Ba and Ca are projected on for the shares, and not for the counts.", "The d shells of Ba and Ca are wide enough to take in part of the neighbours' states, so their weight at the Fermi level can be too high.", "These states are calculated without spin–orbit coupling, which would split Ba 5p and Pt 5d.", "The remaining notes are on the crystal's structure and ground state.", "Without a U, r²SCAN can turn an insulating oxide or halide with moments into a metal.", "r²SCAN can give a metal moments that are too large, or that the real one lacks, and can choose the wrong order."], "caution": "The crystal's structure or ground state is in some doubt; see the notes after the results.", "values": {"filled_shells": {"Ba 5p": {"electrons_per_atom": 5.9, "centre_eV": -11.2, "lower_mark_eV": -11.5, "upper_mark_eV": -10.3}, "Pt 5d": {"electrons_per_atom": 7.3, "centre_eV": -4.76, "lower_mark_eV": -7.0, "upper_mark_eV": -0.5}, "O 2p": {"electrons_per_atom": 5.1, "centre_eV": -2.73, "lower_mark_eV": -6.1, "upper_mark_eV": -0.8}}, "states_at_the_fermi_level_per_eV_per_atom": 0.5, "mean_states_per_eV_per_atom_in_ranges_from_the_fermi_level": {"−1.5 to 0 eV": 0.68, "−0.3 to 0 eV": 0.54, "0 to 0.3 eV": 0.44, "0 to 1.5 eV": 0.088}, "shares_at_the_fermi_level_percent": {"O 2p": 55, "Pt 5d": 37, "Ba 5d": 4, "the rest": 3}, "states_at_the_fermi_level_per_eV_per_atom_of_its_element": {"Ba 5d": 0.11, "Ca 3d": 0.029, "Pt 5d": 1.39, "O 2p": 0.46}}, "structure": {"cell": {"a": 5.843, "c": 7.184}, "sites": [["Ba", "1a", 0, 0, 0], ["Ba", "2d", "1/3", "2/3", 0.3304], ["Ca", "1b", 0, 0, 0.5], ["Pt", "2d", "1/3", "2/3", 0.8392], ["O", "3e", 0.5, 0, 0], ["O", "6i", 0.1782, 0.8218, 0.6835]], "relaxed_in": "r²SCAN", "starting_structure": "a calculated one from the Alexandria database"}, "ground_state": {"method": "r²SCAN", "program": "our DFT code", "energy_above_hull_meV_per_atom": 31, "magnetic_order": "ferromagnetic"}, "notes_on_the_results": {"notes": ["Within 1.5 eV of the Fermi level the density of states, per eV and atom and averaged over about 0.1 eV, is highest (0.92) at the lower end of that range. Unaveraged, it is under 0.002, as in a gap or a very light band, from about +0.27 to +1.52 eV.", "The remaining notes are on the crystal's structure and ground state.", "Another structure of this formula, one built by analogy with a form of Ba₃CaIr₂O₉, in space group C2/c, lies 27 meV per atom below the crystal.", "The Pt ions lie on a symmetry axis and, by a rough count from the net moment, may have their d level partly filled. Uniform strains that split it led to no clearly lower state, but no run started from a Jahn–Teller distortion that alternates from ion to ion. So r²SCAN could have missed a gap that needs such a distortion, or an order of the orbitals or charges.", "The ground state's Fermi level lies about 0.3 eV below a gap of about 1.2 eV, with 2 holes between them for every 15 atoms.", "The moments vanish in a run with spin–orbit coupling, so the magnetic order that is given may exist only without it."]}, "run_times": {"this_property": ["Our DFT code, r²SCAN single point with density of states, 2 runs (15 atoms, 245 k-points, 1,521-point k-mesh for the density of states, spin-polarised): 53 to 59 s each on 16 vCPUs (AMD EPYC).", "Of these, the runs added for the analysis of the shells (methods run: r²SCAN) used 16 vCPU-minutes.", "Of these, the runs added for the analysis of the Fermi level (methods run: r²SCAN) used 14 vCPU-minutes.", "A calculation may also rest on runs that weren't added for it."]}}